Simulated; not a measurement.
{"formula": "SnGe2F6", "space_group": "C2/c", "property": "orbital make-up of the electronic states", "method": {"name": "r²SCAN+rVV10, with Löwdin's projections of the states", "program": "our DFT code", "known_error": "In our tests on 61 crystals, our DFT code and VASP agreed within 0.05 eV on a centre and 1 point on a share nine times in ten, but another choice of orbitals often changes a share by 10 to 60% of itself, and typically moves a centre by 0.1 eV, or by 0.3 for an early metal's d and 0.7 for a metal's p."}, "notes": ["Our DFT code projects the states on free atoms' orbitals, made orthogonal by Löwdin's method, and our own script averages over energy, so counts and shares are approximate.", "A shell's centre is the mean energy of the middle 80% of its filled states, over all its element's atoms, and its marks are the means around their 10% and 90% points. Its count includes its share of the bonds, so a formally empty shell has one too.", "What a shell has below the lowest energy that is counted, as in the 2s bands of N, O and F, is left out, so its count can be short.", "Energies are from the valence-band top, and states are counted down to −12 eV, or −17 for Sn 5s and Ge 4s. A shell may have gaps between its marks, so its centre is a mean and needn't be a level. Weight in a distant band can pull a mark far out, and the centre too.", "The shares of the highest filled and the lowest empty state are means over any states that are degenerate with them. Those within 0.3 eV can differ, since a flatter band nearby can outweigh that state.", "The rest of the states lies in shells that aren't named, such as most elements' outer s, or in no orbital, as between the atoms.", "These states are calculated without spin–orbit coupling, which would split Sn 5p.", "The remaining notes are on the crystal's structure and ground state.", "The gap of a halide in r²SCAN+rVV10 is typically 25 to 35% too narrow, by our tests."], "caution": "The crystal's structure or ground state is in some doubt; see the notes after the results.", "values": {"filled_shells": {"Sn 5s": {"electrons_per_atom": 1.8, "centre_eV": -3.46, "lower_mark_eV": -7.9, "upper_mark_eV": -0.6}, "Sn 5p": {"electrons_per_atom": 0.8, "centre_eV": -4.12, "lower_mark_eV": -6.2, "upper_mark_eV": -0.8}, "Ge 4s": {"electrons_per_atom": 1.6, "centre_eV": -3.97, "lower_mark_eV": -8.3, "upper_mark_eV": -0.3}, "Ge 4p": {"electrons_per_atom": 1.0, "centre_eV": -3.42, "lower_mark_eV": -5.8, "upper_mark_eV": -0.5}, "F 2p": {"electrons_per_atom": 5.6, "centre_eV": -4.26, "lower_mark_eV": -6.7, "upper_mark_eV": -2.6}}, "shares_within_0.3_eV_of_the_valence_band_top_percent": {"Ge 4s": 44, "F 2p": 33, "Ge 4p": 13, "Sn 5s": 7, "Sn 5p": 3, "the rest": 1}, "shares_within_0.3_eV_of_the_conduction_band_bottom_percent": {"Ge 4p": 45, "Sn 5p": 32, "F 2p": 11, "the rest": 11}, "shares_of_the_highest_filled_state_percent": {"Ge 4s": 42, "F 2p": 33, "Ge 4p": 11, "Sn 5s": 9, "Sn 5p": 3, "the rest": 1}, "shares_of_the_lowest_empty_state_percent": {"Ge 4p": 48, "Sn 5p": 28, "F 2p": 11, "Ge 4s": 1, "the rest": 12}}, "structure": {"cell": {"a": 10.652, "b": 9.67, "c": 7.577, "beta": 132.75}, "sites": [["Sn", "4e", 0, 0.1089, 0.25], ["Ge", "8f", 0.1555, 0.3749, 0.0901], ["F", "8f", 0.1058, 0.0701, 0.7139], ["F", "8f", 0.2062, 0.4032, 0.3788], ["F", "8f", 0.2293, 0.1965, 0.183]], "relaxed_in": "r²SCAN+rVV10", "starting_structure": "a calculated one from the Alexandria database"}, "ground_state": {"method": "r²SCAN+rVV10", "program": "our DFT code", "energy_above_hull_meV_per_atom": 81, "magnetic_order": "none"}, "notes_on_the_results": {"notes": ["The remaining notes are on the crystal's structure and ground state.", "Started from a learned potential's guess instead, DFT relaxes the crystal into another form, with space group C2/c and 17.38 Å³ per atom, which is 10 meV per atom lower, and which the energy above the hull doesn't count."]}, "run_times": {"this_property": ["Our DFT code, r²SCAN+rVV10 single point with density of states (18 atoms, 5×5×5 k-mesh, 10×10×10 k-mesh for the density of states): 40 s on 16 vCPUs (AMD EPYC)."]}}